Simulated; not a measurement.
{"formula": "CeCrBO5", "space_group": "C2/c", "property": "band gap", "method": {"name": "HSE06, without phonons or spin–orbit coupling", "program": "dft", "known_error": "In our tests on 44 magnetic insulators of 3d metals, HSE06 missed the measured gap, mostly an edge of absorption, by 0.7 eV on average, and was usually too wide."}, "notes": ["The least direct gap is taken within one spin.", "HSE06's band edges were sought on its k-mesh, at points where the ground state's bands lie at or near their edges, and where its own levels pointed to a narrower gap. So a place that symmetry doesn't fix is usually taken from those bands, and is only rough.", "Coordinates of k are in the reciprocal axes of the conventional cell.", "The remaining notes are on the crystal's structure and ground state.", "r²SCAN+U can choose the wrong magnetic order, or give one to a crystal that really has none."], "structure": {"cell": {"a": 6.286, "b": 8.409, "c": 6.712, "beta": 111.44}, "sites": [["Ce", "4e", 0, 0.3429, 0.25], ["Cr", "4a", 0, 0, 0], ["B", "4e", 0, 0.6855, 0.25], ["O", "4e", 0, 0.0922, 0.25], ["O", "8f", 0.1067, 0.2153, 0.6307], ["O", "8f", 0.1666, 0.4245, 0.9126]], "relaxed_in": "r²SCAN+U (U = 1 eV on Ce and 1 eV on Cr)", "starting_structure": "a calculated one from the Alexandria database"}, "values": {"band_gap_eV": 1.96, "gap_type": "indirect, but nearly direct", "valence_top_at": "near k = (0, 0.67, 0)", "conduction_bottom_at": "Γ", "least_direct_gap_eV": 1.98, "least_direct_gap_at": "near k = (0, 0.5, 0)", "sizes_of_the_largest_moments_within_atomic_spheres_μB": {"Cr": 2.3}}, "ground_state": {"method": "r²SCAN+U", "program": "dft", "energy_above_hull_meV_per_atom": 91, "band_gap_eV": 0.61, "magnetic_order": "ferromagnetic"}, "notes_on_the_results": {"notes": ["Both edges belong to the majority spin."]}, "run_times": {"this_property": ["HSE06 single point with band energies (16 atoms, 45 k-points, bands at 10 k-points, spin-polarised): 3.7 min on 16 vCPUs (AMD EPYC)."]}}